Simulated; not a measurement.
{"formula": "LaSc2Ir2", "space_group": "I4/mmm", "property": "optical response and colour of a metal", "method": {"name": "r²SCAN", "program": "dft", "known_error": "In our tests on 21 metals, its reflectance near 633 nm missed the measured one by 4 percentage points in the median, but by 19 to 28 in copper, TiN and AuAl₂, and in an earlier test by 38 in VN."}, "notes": ["The spectrum is that of independent particles, without local fields or spin–orbit coupling. The free electrons' damping isn't calculated, but taken as 0.1 eV. The transitions between bands are smeared by 0.1 eV, and their lifetimes, which would smooth peaks and dips, are left out.", "A reflectance is a flat surface's at normal incidence, and the colour is that of its mirror reflection in daylight. They and ε are means over polarisations. The film is free-standing and has that mean ε, and the sunlight is AM1.5G. The sphere is far smaller than the wavelength, and a value for a range is a mean over photon energy. The dip is the lowest clear local minimum from 390 to 750 nm, and its place is only rough.", "r²SCAN misplaces the f levels of La, so the transitions from or to them are unreliable.", "The lowest plasmon is taken as the first energy at which ε₁ rises through zero with an ε₂ under 2, or under 5 if that zero is sharp. The strongest peak of energy loss can lie far higher. Over 8 eV ε₁ often grazes zero, so the plasmon can be many eV wide, and another zero could have counted. Its energy hasn't been tested against measurement."], "structure": {"cell": {"a": 4.312, "c": 11.84}, "sites": [["La", "2a", 0, 0, 0], ["Sc", "4d", 0, 0.5, 0.25], ["Ir", "4e", 0, 0, 0.3885]], "relaxed_in": "r²SCAN", "starting_structure": "a calculated one from the Alexandria database"}, "values": {"unscreened_plasma_energy_of_free_electrons_eV": 3.52, "least_unscreened_plasma_energy_over_polarisations_eV": 3.4, "polarisation_of_plasmon_and_onset": "none, as they are those of the mean ε", "lowest_plasmon_eV": 11.3, "interband_onset_eV": null, "reflectance_percent": {"450 nm": 52, "550 nm": 46, "633 nm": 47, "650 nm": 49}, "permittivity_at_633_nm": {"ε1": 1.6, "ε2": 16}, "dip_in_reflectance": {"wavelength_nm": 590, "reflectance_percent": 42}, "interband_ε2": {"0.5 eV": 41, "0.75 eV": 43, "1 eV": 35, "1.25 eV": 24, "1.5 eV": 20, "2 eV": 15, "3 eV": 16, "5 eV": 9.3}, "colour_CIELAB": {"L*": 74, "a*": -1, "b*": -6, "C*": 6}, "sunlight_absorbed_by_an_opaque_piece_percent": 46, "daylight_through_a_10_nm_film_percent": 26, "width_of_hyperbolic_range_eV": 0.0, "absorption_of_a_small_sphere_in_water_um2_per_um3": {"400 to 700 nm": 13, "700 to 1350 nm": 6.3}, "mean_interband_ε2_from_800_to_2500_nm": 33}, "ground_state": {"method": "r²SCAN", "program": "dft", "energy_above_hull_meV_per_atom": 36, "magnetic_order": "none"}, "notes_on_the_results": {"notes": ["The free electrons' plasma energy is 3.52 eV (3.4 across c and 3.8 along c). The mean ε₁ first rises through zero at 0.59 eV, but with an ε₂ of 48 that is too damped to count as a plasmon. The lowest zero that is sharp, or has little loss, is the plasmon at 11.30 eV.", "Up to 8 eV, the mean ε₂ of the transitions between bands has a local peak of 20 at 2.3 eV. It is already over 1 at 0.3 eV, the lowest energy that is looked at, so no onset is given. A clear window, in which it stays under 1 just above the plasmon, is looked for only where the plasmon lies under 5 eV.", "At 633 nm, by axis, ε is 2.8 + 12i across c and −0.79 + 22i along c. Depending on the polarisation, it reflects 42% across c and 56% along c, a contrast of 14 points.", "Between 0.5 and 5 eV, a small sphere of it in water absorbs with its most prominent peak at 2.00 eV, where its cross-section for each volume is 12 μm² per μm³ and ε is 3.1 + 12i for the polarisation that absorbs most. By 5 eV that cross-section has risen further, to 58. The sphere's plasmon needs ε₁ near −3.5 and a small ε₂.", "From 2.30 eV to 3.13 eV, ε₁ is negative for one polarisation and positive for another, and that is the widest of several such stretches. But to count as hyperbolic it has to be larger in size than ε₂ in both, and no such range is 0.05 eV wide. Within that stretch it comes nearest at 2.50 eV, where ε is 9.4 + 15i across c and −13 + 22i along c."]}, "run_times": {"this_property": ["r²SCAN single point with independent-particle optics (5 atoms, 576 k-points, 99 bands, k·p interpolation between the k-points): 62 s on 4 vCPUs (AMD EPYC)."]}}